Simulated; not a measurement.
{"formula": "Bi2O3", "space_group": "Pccn", "property": "point defect", "of": {"defect": "Zr on Bi's site"}, "method": {"name": "HSE06 supercell at one k-point, with the atoms held where r²SCAN left them after a search in PBEsol, and corrected for its size", "program": "VASP 6.6.1, with our DFT code for the band gap and the permittivities, and pydefect 0.10.1 for the correction", "known_error": "Twenty donors' levels were 0.13 eV from measured ones on average, but the eight deeper than 0.1 eV were 0.3 off and the worst 1.2."}, "notes": ["Charges from +1 to −1 were calculated, in a supercell of 80 atoms whose images lie 11.2 Å apart. There, at one mean-value k-point, away from Γ, VASP relaxed eight defect structures with PBEsol, and then, with r²SCAN, the best at each charge that the defect held. A relaxation stops, often at its first step in the second functional, once it is predicted to gain under 4 meV more in the first or 8 meV in the second, and that gain is counted. One that runs out of steps may have up to 50 meV left. The size correction (after Kumagai and Oba) uses a static permittivity of 15 to 63 by axis.", "A shallow level's depth isn't the hybrid's own, since the model takes its mass and permittivity from the study in r²SCAN. In such a compound of Bi, HSE06's gap may be too wide as well as too narrow, and the levels' depths err with it."], "caution": "Some of these results are doubtful; see the notes after them.", "structure": {"cell": {"a": 5.118, "b": 12.689, "c": 5.602}, "sites": [["Bi", "8e", 0.0418, 0.1261, 0.1823], ["O", "4c", 0.25, 0.25, 0.4902], ["O", "8e", 0.1256, 0.0575, 0.8343]], "relaxed_in": "r²SCAN", "starting_structure": "a measured one from the Crystallography Open Database"}, "values": {"host_band_gap_eV": 3.27, "stable_charges": [1, 0], "transition_levels": [{"charges": "+1/0", "above_valence_band_eV": 3.26, "below_conduction_band_eV": 0.01, "kind": "shallow donor"}]}, "ground_state": {"method": "r²SCAN", "program": "our DFT code", "energy_above_hull_meV_per_atom": 0, "magnetic_order": "none"}, "notes_on_the_results": {"notes": ["VASP then ran HSE06 on two of the defect's structures and on the perfect cell, with the atoms held. Those are the states that were stable in r²SCAN or might become so, and the hybrid hasn't tested any other charge. The valence-band top is the perfect cell's highest level, moved by r²SCAN's step from its k-point to the true top, and the gap of 3.3 eV is HSE06's by our DFT code. These values leave out spin–orbit coupling, which narrows the ground state's gap by 0.09 eV.", "As the Fermi level rises through the gap, the defect's charge goes from +1 to 0. (+1/0) is shallow: no deeper state of its electron was found, and a hydrogen-like model with a calculated band mass of 0.59 free-electron masses binds it by roughly 0.014 eV. No negative state was found to be stable in the gap.", "Counting from the valence-band top, the study from r²SCAN's energies, in the same gap, has (+1/0) shallow, about 0.014 eV from the conduction-band bottom by a hydrogen-like model.", "At a charge of +1, it has 5 O at 1.94 to 2.18 Å, where Bi had 4 O at 2.09 to 2.48 Å, and lies 0.3 Å off the site, and one O atom has moved 0.9 Å towards the defect's site.", "In HSE06 some of the charge is in a band at a charge of 0, so that state is left out.", "Where Zr has a partly filled d or f shell, its levels are less sure, since its structures and spins are r²SCAN's, and a hybrid too can misplace such a shell. At a charge of −1 the extra electrons spread widely from each of the search's usual starting structures that settled in PBEsol, whose conduction band lies too low. So three distorted starting structures were relaxed again at a k-point where that band lies 0.35 eV higher. None gave a settled structure with those electrons localised in the gap. A DX centre isn't ruled out.", "These further numbers aren't settled. A state at a charge of 0 isn't counted, since some of the charge is in a band. If it is counted, then by HSE06's own states, at +1 and 0, (+1/0) lies 0.21 eV inside the conduction band. The energy of so spread an electron depends on the cell. At its one k-point, the perfect crystal's lowest empty level lies 0.32 eV above the conduction-band bottom, and the electron gains up to 0.09 eV by exchange with itself.", "Places off the site weren't searched at a charge of +1, and so small an ion may lie lower at one. Only the nearest neighbours are listed, so longer bonds may be left out.", "Another form of this crystal is 3 meV per atom lower, so this one may be unstable to a distortion that this supercell can't hold.", "The remaining notes are on the crystal's structure and ground state.", "Without spin–orbit coupling, a wide gap in r²SCAN of an oxide of Bi is typically within about 10% of the measured edge of absorption."]}, "run_times": {"this_property": ["Our DFT code, r²SCAN single point (20 atoms, 24 k-points): 14 s on 4 vCPUs (AMD EPYC).", "Our DFT code, HSE06 single point (20 atoms, 24 k-points): 51 s on 16 vCPUs (AMD EPYC).", "Our DFT code, r²SCAN single point with band energies (20 atoms, 64 k-points, bands at 4 k-points): 18 s on 4 vCPUs (AMD EPYC).", "Our DFT code, r²SCAN DFPT Γ-point phonons, permittivity and Born charges with their ground state (20 atoms, 48 k-points, further k-points of its own for the field's response): 1.7 min on 16 vCPUs (AMD EPYC).", "Our DFT code, r²SCAN DFPT Γ-point phonons with their ground state (20 atoms, 168 k-points): 2.4 min on 16 vCPUs (AMD EPYC).", "pydefect, finite-size charge corrections, 15 runs: 2 to 5 s each on 4 vCPUs, summing to 36 s.", "Its runs, timed or not, include those on the perfect crystal, and the semilocal search for the defect's structures."]}}